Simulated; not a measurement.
{"formula": "SmNi2Si2", "space_group": "I4/mmm", "property": "orbital make-up of the electronic states", "method": {"name": "r²SCAN, with Löwdin's projections of the states", "program": "our DFT code", "known_error": "In our tests on 61 crystals, our DFT code and VASP agreed within 0.05 eV on a centre and 1 point on a share nine times in ten, but another choice of orbitals often changes a share by 10 to 60% of itself, and typically moves a centre by 0.1 eV, or by 0.3 for an early metal's d and 0.7 for a metal's p."}, "notes": ["Our DFT code projects the states on free atoms' orbitals, made orthogonal by Löwdin's method, and our own script averages over energy, so counts and shares are approximate.", "A shell's centre is the mean energy of the middle 80% of its filled states, over all its element's atoms, and its marks are the means around their 10% and 90% points. Its count includes its share of the bonds, so a formally empty shell has one too.", "Energies are from the Fermi level, and states are counted down to −12 eV, or −17 for Sm 5d and Si 3p. A shell may have gaps between its marks, so its centre is a mean and needn't be a level. Weight in a distant band can pull a mark far out, and the centre too.", "Densities of states are of both spins, and are converged to about 5%, except beside narrow peaks and in dips. Those at the Fermi level are averaged over about 0.1 eV, so beside a steep edge they take in its tail.", "The rest of the states lies in shells that aren't named, such as most elements' outer s, or in no orbital, as between the atoms. Most metals' empty p shells aren't projected on, so their neighbours' counts and shares take in part of that weight.", "The d shell of Sm is wide enough to take in part of the neighbours' states, so its weight in the filled states and at the Fermi level can be too high.", "The remaining notes are on the crystal's structure and ground state.", "Sm is calculated as trivalent, with its 4f electrons held in the core, so their moment and levels are left out. Its PAW file is pslibrary's, regenerated with an added f projector that was set by agreement with VASP."], "structure": {"cell": {"a": 4, "c": 9.523}, "sites": [["Sm", "2a", 0, 0, 0], ["Ni", "4d", 0, 0.5, 0.25], ["Si", "4e", 0, 0, 0.3697]], "relaxed_in": "r²SCAN", "starting_structure": "a measured one from the Crystallography Open Database"}, "values": {"filled_shells": {"Sm 5d": {"electrons_per_atom": 2.4, "centre_eV": -2.82, "lower_mark_eV": -8.0, "upper_mark_eV": -0.3}, "Ni 3d": {"electrons_per_atom": 8.9, "centre_eV": -2.27, "lower_mark_eV": -3.7, "upper_mark_eV": -0.8}, "Si 3p": {"electrons_per_atom": 3.0, "centre_eV": -3.48, "lower_mark_eV": -6.2, "upper_mark_eV": -0.9}}, "states_at_the_fermi_level_per_eV_per_atom": 0.6, "mean_states_per_eV_per_atom_in_ranges_from_the_fermi_level": {"−1.5 to 0 eV": 0.71, "−0.3 to 0 eV": 0.76, "0 to 0.3 eV": 0.49, "0 to 1.5 eV": 0.33}, "shares_at_the_fermi_level_percent": {"Ni 3d": 49, "Sm 5d": 22, "Si 3p": 21, "the rest": 8}, "states_at_the_fermi_level_per_eV_per_atom_of_its_element": {"Sm 5d": 0.67, "Ni 3d": 0.73, "Si 3p": 0.32}}, "ground_state": {"method": "r²SCAN", "program": "our DFT code", "energy_above_hull_meV_per_atom": 0, "magnetic_order_without_4f_moments": "none"}, "notes_on_the_results": {"notes": ["Within 1.5 eV of the Fermi level the density of states, per eV and atom and averaged over about 0.1 eV, is highest (1.09) at −0.45 eV. It stays above half of that from −0.72 to +0.08 eV. Within 1.5 eV of the Fermi level it is lowest (0.15) at the upper end of that range."]}, "run_times": {"this_property": ["Our DFT code, r²SCAN single point with density of states (5 atoms, 10×10×10 k-mesh, 18×18×18 k-mesh for the density of states): 30 s on 4 vCPUs (AMD EPYC)."]}}